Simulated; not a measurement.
{"formula": "CuInSiS4", "space_group": "I-4", "property": "point defect", "of": {"defect": "In on Cu's site"}, "method": {"name": "r²SCAN supercell at one k-point, searched from several starting structures in PBEsol, corrected for its size, and set against HSE06's band edges", "program": "VASP 6.6.1, with our DFT code for the band edges and the permittivity, and pydefect 0.10.1 for the correction"}, "notes": ["Charges from +2 to −4 were calculated, in a supercell of 56 atoms whose images lie 11.2 Å apart. There, at one mean-value k-point, away from Γ, VASP relaxed 27 defect structures with PBEsol, and then, with r²SCAN, the best at each charge that the defect held. A relaxation stops, often at its first step in the second functional, once it is predicted to gain under 4 meV more in the first or 8 meV in the second, and that gain is counted. One that runs out of steps may have up to 50 meV left. The size correction (after Kumagai and Oba) uses a static permittivity of 8.7 to 9.6 by axis.", "Only the nearest neighbours are listed, so longer bonds may be left out.", "The remaining notes are on the crystal's structure and ground state.", "r²SCAN puts Cu's and Ag's filled d levels too high, so such a compound's gap is typically 0.6 to 1.1 eV too narrow, and can close."], "caution": "Some of these results are doubtful; see the notes after them.", "structure": {"cell": {"a": 5.597, "c": 9.74}, "sites": [["Cu", "2a", 0, 0, 0], ["In", "2b", 0, 0, 0.5], ["Si", "2c", 0, 0.5, 0.25], ["S", "8g", 0.2167, 0.2547, 0.1375]], "relaxed_in": "r²SCAN", "starting_structure": "a calculated one, made by putting other elements into a structure from the Materials Project or the Crystallography Open Database and relaxing it with the learned potential PET-OMat"}, "values": {"stable_charges": null, "transition_levels": null, "formation_energy_with_fermi_level_at_valence_band_top_eV": null, "formation_energy_with_fermi_level_in_mid_gap_eV": null}, "ground_state": {"method": "r²SCAN", "program": "our DFT code", "energy_above_hull_meV_per_atom": 0, "magnetic_order": "none"}, "notes_on_the_results": {"notes": ["The band edges are HSE06's, by our DFT code, 2.7 eV apart. Aligned by the mean electrostatic potential, HSE06's valence-band top lies 0.70 eV below r²SCAN's, and its conduction-band bottom 0.15 eV above r²SCAN's, whose gap is 1.86 eV with the supercell's settings. Unless it is said below, a deep level stays put while those edges move, so its depth changes by that edge's shift.", "The defect's levels aren't settled, since at a charge of −3 and −4 the whole cell rearranged. Started from the same rearrangement, the perfect supercell gains nothing that matters in PBEsol, so the rearrangement is the defect's own, and reaches too far for this cell.", "The study goes on without counting those runs of the defect, so none of the numbers below is settled. That leaves no calculated state at a charge of −3 and −4, though one there may be stable. It may lie far lower, so any formation energy below may be far too high, and any charge beyond those that were calculated is a guess. As the Fermi level rises through the gap, the defect's charge goes from +2 to 0, then −2. (+2/0) lies 1.75 eV above the valence-band top and 0.97 eV below the conduction-band bottom. It takes more than one electron at once (negative U), and there the charge +1 lies 0.11 eV higher. (0/−2) lies 2.50 eV above the valence-band top and 0.22 eV below the conduction-band bottom. It takes more than one electron at once (negative U), and there the charge −1 lies 0.16 eV higher.", "At a charge of +2, it has 4 S at 2.46 Å, where Cu had 4 S at 2.30 Å. At a charge of 0, it has 4 S at 2.56 to 3.00 Å and 1 In at 2.82 Å, where Cu had 4 S at 2.30 Å, and lies 0.9 Å off the site, and one S atom has moved 1.0 Å away from the defect's site. At a charge of −2, it has 3 S at 2.52 to 2.66 Å and 1 In at 2.79 Å, where Cu had 4 S at 2.30 Å (of which 1 S is now 3.26 Å away), and lies 1.1 Å off the site, and 2 S atoms have moved 0.9 to 1.1 Å off their sites.", "Formation energy, not settled: 1.09 eV with the Fermi level in mid-gap (−1.63 eV at the valence-band top and 1.42 eV at the conduction-band bottom), under the conditions of growth that favour the defect most, with chemical potentials, counted from the elements at 0 K, of −0.29 eV for In and −0.09 eV for Cu, in equilibrium with solid SiS₂ from the Materials Project and solid InS from the Materials Project. Under the conditions that favour it least, it costs 1.07 eV more. Where the energy is below zero, the defect would form until it had moved the Fermi level.", "At a charge of 0 the defect can capture a hole from the valence-band top, which frees 1.63 eV. Its luminescence isn't settled, since its levels aren't, so these numbers are only for information. The atoms then move, by 13.5 amu^½ Å in mass-weighted distance, and give 0.98 eV to phonons, so the emission peaks at 0.65 eV. Of that relaxation, 0.04 eV is the correction for the cell's size, mostly for the ions' polarisation beyond it. The motion and its forces are only those within the cell. By the forces that set off that motion, the phonons' mean energy is 14 meV, and so the Huang–Rhys factor is 70. That makes the band 0.28 eV wide at half its height in the cold, and 0.54 eV at 300 K. The two states' parabolas cross 0.11 eV up, which is the classical barrier to capture without light. Any error in HSE06's gap passes into these energies. This capture is at the level (+1/0), 1.63 eV above the valence-band top and 1.09 eV below the conduction-band bottom. That isn't among the levels above, since the state at a charge of +1 misses being stable by 0.11 eV where it comes nearest. In that state, with one unpaired electron and 38% of the atoms' spin on one In, it has 4 S at 2.61 Å, where Cu had 4 S at 2.30 Å.", "At a charge of −3 and −4 at least one starting structure didn't settle, or rearranged the whole cell, and is left out. That near the conduction-band bottom, and at so high a charge, (0/−2) may not lie in the gap at all, given the error of the correction for the cell's size.", "These further numbers aren't settled. States at a charge of −3 and −4 aren't counted, since the whole cell rearranged. If they are counted, then by r²SCAN's own states, at +2, +1, 0, −1, −2, −3 and −4, the uncounted state at a charge of −3 misses being stable by 0.38 eV, and the uncounted state at a charge of −4 misses being stable by 0.52 eV."], "on_the_method": {"known_error": "This sort of defect wasn't checked systematically, but donors' levels deeper than 0.1 eV were 0.4 eV from measured ones on average, and anion vacancies' 0.6 eV; formation energies were 0.5 eV off for Schottky and Frenkel pairs, nearly all in halides, and a like calculation of neutral oxygen vacancies was 0.8 eV off."}}, "run_times": {"this_property": ["Our DFT code, r²SCAN single point (7 atoms, 4×4×4 k-mesh): 5 s on 4 vCPUs (Intel Xeon 6975P-C).", "Our DFT code, HSE06 single point with band energies (7 atoms, 4×4×4 k-mesh, bands at 1 k-point): 21 s on 16 vCPUs (AMD EPYC).", "Our DFT code, r²SCAN single point with band energies (7 atoms, 128 k-points, bands at 4 k-points): 6 s on 4 vCPUs (Intel Xeon 6975P-C).", "Our DFT code, r²SCAN DFPT Γ-point phonons, permittivity and Born charges with their ground state (7 atoms, 5×5×5 k-mesh, further k-points of its own for the field's response): 25 s on 16 vCPUs (AMD EPYC).", "pydefect, finite-size charge corrections, 30 runs: 2 to 3 s each on 4 vCPUs (Intel Xeon), summing to 61 s.", "Its runs, timed or not, include those on the perfect crystal, and any on an element, but not those behind its hull of competing phases."]}}